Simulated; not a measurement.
{"material": "amorphous SiO₂/largely crystalline HfO₂ with an oxide layer of 75% Sc and 25% Bi", "family": "dipole layers between amorphous silica and largely crystalline hafnia", "design": {"dopant": "Bi", "codopant": "Sc", "share": 75}, "added_cations_1e14_per_cm2": {"Bi": 1.81, "Sc": 5.44}, "method": "Learned potentials made this structure. NEP89 quenched the two films, and PET-MAD relaxed them, and then, with every mass set to 25 u, melted the middle of the stack at 5000 K, held it at 3200 K for 4.5 ps, cooled it to 1400 K in 9 ps and then to 100 K, and relaxed it. r²SCAN at 500 eV (PAW, Γ point, dipole correction) then relaxed it for up to 12 steps, towards 0.12 eV/Å. Atoms tagged 0 stayed where the potentials put them, and those tagged 2 moved as one body. The undoped stacks' and crystalline oxides' values were calculated beforehand in the DFT code, with the same PAW files. A threshold shift is the vacuum step of a blank, which is the same stack with a layer of HfO₂, less this stack's.", "check_against_measurements": "This method missed its check: for six elements, differences between mean shifts were 0.32 V off, where 0.25 was allowed and predicting no change gives 0.44. That supports a large change's direction, and not its size. The other quantities are unchecked. No measured shift was compared for Bi. Measured with Sc alone, in other stacks: −0.05 V for a whole film of its oxide, with fixed charge taken out (Adachi et al., ECS Transactions 11(4), 157, 2007).", "limits": "There is no silicon channel, gate metal or fixed charge, and the layer was put at the interface by hand. The potentials have no explicit long-range electrostatics. PET-MAD's energies favour large dipoles more than r²SCAN's do, so it probably exaggerates differences between layers. The slab's free faces can set its gap. The melt's height is fixed by an assumed volume for each oxide, which the added thickness mostly repeats.", "note": "This is one small glass. Its step scatters from glass to glass by 0.6 to 1.2 V, depending on the layer, so only the mean of many is a prediction. A state's shares are as the DFT code divides it among the atoms, and another division would give other shares.", "zero_of_the_shifts": "The blank only adds HfO₂ to HfO₂, which should shift nothing, yet its vacuum step lies 0.26 ± 0.05 V from that of the stack with no layer, for an unknown cause. So the zero of these shifts is unsure by about that much, and those from the blank were mostly more negative than the measured ones.", "threshold_shift_of_all_cells_V": {"mean": -0.292, "standard_error": 0.066, "cells": 126, "mean_from_the_stack_with_no_layer": -0.022}, "r2SCAN": {"vacuum_step_hafnia_less_silica_eV": -1.589, "slab_gap_eV": 4.385, "highest_filled_state_shares": {"O": 0.9, "Si": 0.03, "Hf": 0.0, "Sc": 0.01, "Bi": 0.05}, "lowest_empty_state_shares": {"O": 0.41, "Si": 0.01, "Hf": 0.47, "Sc": 0.07, "Bi": 0.05}, "threshold_shift_V": 0.793, "largest_force_left_eV_per_angstrom": 0.115, "dopants": {"Bi": {"effective_coordination_number": 3.08, "oxygen_bond_angstrom": 2.137, "share_of_its_oxygens_on_Si": 0.83, "share_of_its_oxygens_on_Hf": 0.0}, "Sc": {"effective_coordination_number": 5.38, "oxygen_bond_angstrom": 2.107, "share_of_its_oxygens_on_Si": 0.5, "share_of_its_oxygens_on_Hf": 0.54}}, "Si_O_Si_bridges": 40, "oxygens_on_one_Si": 16, "O_O_bonds": 0}, "structure_from_the_learned_potentials": {"cell_angstrom": [10.5, 10.5, 29.0], "elements": "O Si O O Si O O O Si O O O Si Si O O Si O O Si Si Si O O O O O O O Si Si O O Si O Si Si O Si O O O O O O O Si O O Si O Si O Si O Si O O O Si O O O Si O O Si Si O O O O O O Hf O O Hf O Hf O Hf O O Hf O O O O O O Hf O O Hf Hf O O Hf O Hf O O O O O O Hf Hf Hf O Hf O Hf Hf O Hf O O O O Hf O O O Hf Hf O O Hf O O O Hf O O Hf O O O Hf O O O O O O O Sc Bi Sc Bi O Sc Sc O O O O Sc O Sc O O", "tags": "11101001111001111000000001101101110011010000100011111010011010010000101122212222121121212211212111112211211111222112112211221221122212111222122111111111111111111111", "positions_angstrom": [[9.447, 6.56, 11.926], [8.405, 0.286, 11.669], [5.92, 6.059, 9.191], [5.727, 4.44, 7.342], [5.985, 8.132, 11.063], [9.86, 3.636, 5.942], [4.069, 10.345, 7.681], [7.385, 7.797, 10.276], [0.74, 0.98, 11.58], [6.881, 3.748, 9.666], [0.034, 0.705, 16.432], [3.89, 1.062, 5.338], [5.192, 7.603, 6.126], [4.294, 10.418, 11.431], [0.791, 5.338, 10.296], [3.156, 5.89, 9.225], [1.612, 6.389, 9.371], [2.062, 2.992, 5.691], [9.553, 6.292, 6.1], [6.739, 4.906, 8.499], [4.602, 10.347, 6.135], [10.162, 10.208, 6.568], [0.714, 2.523, 7.878], [4.682, 3.587, 5.254], [3.867, 2.398, 7.597], [8.212, 10.056, 13.08], [1.55, 2.083, 12.463], [0.279, 1.008, 5.771], [8.766, 2.056, 9.076], [8.44, 8.663, 9.418], [3.622, 2.554, 5.977], [1.622, 7.809, 10.193], [5.77, 9.731, 11.282], [0.946, 1.304, 15.235], [6.201, 0.14, 6.303], [4.479, 6.776, 8.97], [1.815, 8.564, 11.666], [0.906, 1.479, 10.065], [4.22, 1.172, 8.623], [3.704, 0.748, 10.104], [7.399, 4.626, 5.366], [4.439, 8.884, 5.428], [8.222, 4.952, 7.813], [5.248, 6.187, 5.331], [5.87, 1.496, 8.91], [1.017, 6.368, 7.807], [5.783, 4.693, 5.749], [9.318, 7.638, 8.436], [0.619, 4.927, 13.083], [10.384, 5.227, 11.629], [3.297, 9.206, 11.829], [7.387, 2.292, 15.335], [0.925, 9.916, 11.669], [8.778, 4.847, 6.266], [6.128, 7.245, 12.398], [7.301, 9.563, 6.806], [8.658, 9.953, 6.027], [9.668, 1.355, 11.861], [1.354, 7.66, 12.9], [10.303, 7.266, 7.191], [8.484, 3.155, 14.481], [10.142, 0.188, 8.122], [4.367, 7.405, 7.496], [7.201, 2.13, 9.65], [7.586, 9.566, 8.408], [0.325, 8.695, 6.538], [10.347, 1.604, 8.889], [0.586, 2.57, 6.263], [9.369, 3.97, 11.621], [6.732, 8.081, 6.403], [8.969, 9.753, 10.509], [4.668, 7.865, 10.125], [8.714, 9.481, 21.732], [5.214, 6.758, 21.931], [1.715, 8.232, 23.317], [6.895, 0.192, 20.049], [3.456, 1.836, 23.74], [10.461, 0.396, 22.21], [5.208, 4.228, 21.734], [10.461, 5.644, 22.218], [7.561, 3.023, 16.843], [5.217, 8.231, 23.321], [6.958, 5.473, 19.962], [3.423, 2.868, 19.838], [6.962, 0.394, 22.218], [8.842, 5.543, 17.95], [6.96, 1.834, 23.746], [10.195, 2.934, 19.34], [10.464, 9.527, 23.684], [1.712, 6.757, 21.929], [0.744, 2.946, 15.115], [6.884, 6.735, 18.237], [1.711, 1.508, 21.925], [0.033, 0.71, 14.044], [8.708, 2.98, 23.322], [1.669, 9.163, 19.598], [3.546, 0.122, 20.108], [8.693, 0.451, 18.269], [6.875, 1.392, 18.279], [5.088, 2.704, 17.864], [1.709, 2.98, 23.318], [6.968, 9.527, 23.694], [1.846, 0.093, 18.242], [3.412, 8.097, 19.917], [3.464, 7.088, 23.74], [5.241, 0.184, 18.1], [7.049, 2.941, 19.57], [5.145, 3.94, 19.667], [0.159, 1.222, 18.354], [3.412, 6.7, 18.501], [10.461, 1.833, 23.742], [3.462, 5.645, 22.216], [8.713, 6.758, 21.93], [5.343, 4.128, 16.405], [8.768, 4.338, 19.634], [8.711, 1.511, 21.928], [1.652, 4.014, 19.603], [5.125, 7.807, 18.034], [3.466, 9.53, 23.692], [10.466, 7.085, 23.745], [8.373, 8.091, 17.741], [8.622, 9.308, 19.541], [5.22, 9.478, 21.736], [5.212, 1.507, 21.932], [6.942, 8.155, 19.806], [8.715, 8.231, 23.318], [6.962, 5.643, 22.219], [10.498, 5.307, 20.152], [10.345, 8.203, 19.311], [3.462, 0.394, 22.215], [6.952, 4.276, 23.695], [1.718, 9.479, 21.731], [7.59, 0.74, 15.635], [5.208, 2.982, 23.32], [1.721, 2.674, 17.86], [0.01, 0.107, 20.087], [5.188, 9.29, 19.601], [8.703, 4.23, 21.737], [6.966, 7.084, 23.746], [1.709, 4.229, 21.735], [10.303, 7.314, 17.323], [10.454, 4.276, 23.691], [3.457, 4.279, 23.692], [3.429, 5.392, 20.122], [3.537, 4.46, 15.739], [7.304, 1.369, 11.097], [10.065, 8.282, 15.561], [6.723, 5.623, 16.341], [9.102, 10.066, 14.868], [7.537, 5.644, 12.49], [10.151, 2.978, 13.239], [3.394, 2.389, 13.647], [5.884, 2.813, 14.918], [3.472, 1.345, 18.462], [8.574, 4.87, 15.922], [5.013, 5.282, 18.16], [0.148, 5.694, 15.975], [4.422, 0.97, 12.634], [1.81, 7.827, 17.84], [1.687, 4.243, 16.362], [1.92, 5.266, 18.079], [10.48, 6.774, 14.026], [8.524, 6.041, 14.32], [2.557, 1.098, 15.153]]}, "structure_after_r2SCAN": {"cell_angstrom": [10.5, 10.5, 29.0], "elements": "O Si O O Si O O O Si O O O Si Si O O Si O O Si Si Si O O O O O O O Si Si O O Si O Si Si O Si O O O O O O O Si O O Si O Si O Si O Si O O O Si O O O Si O O Si Si O O O O O O Hf O O Hf O Hf O Hf O O Hf O O O O O O Hf O O Hf Hf O O Hf O Hf O O O O O O Hf Hf Hf O Hf O Hf Hf O Hf O O O O Hf O O O Hf Hf O O Hf O O O Hf O O Hf O O O Hf O O O O O O O Sc Bi Sc Bi O Sc Sc O O O O Sc O Sc O O", "tags": "11101001111001111000000001101101110011010000100011111010011010010000101122212222121121212211212111112211211111222112112211221221122212111222122111111111111111111111", "positions_angstrom": [[9.399, 6.664, 11.813], [8.38, 0.319, 11.631], [5.916, 6.052, 9.208], [5.727, 4.44, 7.342], [5.922, 8.214, 11.046], [9.86, 3.636, 5.942], [4.069, 10.345, 7.681], [7.342, 7.836, 10.293], [0.694, 1.048, 11.593], [6.868, 3.746, 9.656], [-0.2, 0.927, 16.381], [3.89, 1.062, 5.338], [5.192, 7.603, 6.126], [4.233, 10.473, 11.443], [0.811, 5.394, 10.317], [3.151, 5.912, 9.257], [1.61, 6.434, 9.37], [2.062, 2.992, 5.691], [9.553, 6.292, 6.1], [6.739, 4.906, 8.499], [4.602, 10.347, 6.135], [10.162, 10.208, 6.568], [0.714, 2.523, 7.878], [4.682, 3.587, 5.254], [3.867, 2.398, 7.597], [8.152, 10.116, 13.048], [1.461, 2.195, 12.459], [0.279, 1.008, 5.771], [8.758, 2.053, 9.051], [8.432, 8.661, 9.42], [3.622, 2.554, 5.977], [1.587, 7.877, 10.158], [5.713, 9.805, 11.274], [0.779, 1.49, 15.214], [6.201, 0.14, 6.303], [4.479, 6.776, 8.97], [1.769, 8.621, 11.639], [0.897, 1.488, 10.066], [4.22, 1.172, 8.623], [3.684, 0.802, 10.106], [7.399, 4.626, 5.366], [4.439, 8.884, 5.428], [8.222, 4.952, 7.813], [5.248, 6.187, 5.331], [5.87, 1.491, 8.881], [1.017, 6.368, 7.807], [5.783, 4.693, 5.749], [9.318, 7.638, 8.436], [0.48, 5.048, 13.097], [10.336, 5.32, 11.599], [3.262, 9.23, 11.805], [7.188, 2.541, 15.219], [0.902, 9.99, 11.717], [8.778, 4.847, 6.266], [6.013, 7.328, 12.381], [7.301, 9.563, 6.806], [8.658, 9.953, 6.027], [9.613, 1.414, 11.806], [1.297, 7.706, 12.858], [10.303, 7.266, 7.191], [8.299, 3.371, 14.362], [10.142, 0.188, 8.122], [4.367, 7.405, 7.496], [7.194, 2.132, 9.616], [7.586, 9.566, 8.408], [0.325, 8.695, 6.538], [10.347, 1.604, 8.889], [0.586, 2.57, 6.263], [9.328, 4.06, 11.537], [6.732, 8.081, 6.403], [8.964, 9.758, 10.507], [4.649, 7.916, 10.074], [8.462, 9.796, 21.622], [4.963, 7.074, 21.821], [1.464, 8.548, 23.207], [6.635, 0.506, 19.944], [3.205, 2.152, 23.631], [10.21, 0.711, 22.101], [4.956, 4.544, 21.624], [10.21, 5.96, 22.108], [7.355, 3.293, 16.722], [4.965, 8.547, 23.212], [6.707, 5.794, 19.844], [3.177, 3.187, 19.72], [6.711, 0.71, 22.108], [8.612, 5.857, 17.846], [6.709, 2.149, 23.636], [9.93, 3.258, 19.225], [10.213, 9.843, 23.574], [1.461, 7.073, 21.819], [0.558, 3.118, 15.061], [6.641, 7.054, 18.116], [1.46, 1.824, 21.815], [-0.1, 0.867, 14.013], [8.457, 3.296, 23.212], [1.415, 9.459, 19.498], [3.307, 0.438, 20.001], [8.439, 0.764, 18.176], [6.626, 1.698, 18.175], [4.856, 3.015, 17.755], [1.457, 3.295, 23.208], [6.716, 9.843, 23.584], [1.597, 0.401, 18.166], [3.167, 8.41, 19.815], [3.212, 7.403, 23.631], [4.997, 0.494, 17.99], [6.806, 3.268, 19.444], [4.896, 4.258, 19.552], [-0.098, 1.526, 18.277], [3.173, 7.015, 18.398], [10.209, 2.148, 23.632], [3.211, 5.96, 22.106], [8.462, 7.074, 21.82], [5.118, 4.424, 16.293], [8.521, 4.661, 19.533], [8.46, 1.826, 21.819], [1.406, 4.331, 19.483], [4.88, 8.119, 17.938], [3.215, 9.846, 23.582], [10.214, 7.401, 23.635], [8.137, 8.4, 17.627], [8.368, 9.614, 19.434], [4.968, 9.794, 21.626], [4.961, 1.822, 21.822], [6.696, 8.467, 19.691], [8.464, 8.547, 23.209], [6.71, 5.959, 22.109], [10.257, 5.63, 20.034], [10.083, 8.509, 19.228], [3.21, 0.71, 22.105], [6.7, 4.592, 23.586], [1.467, 9.795, 21.621], [7.377, 0.992, 15.53], [4.957, 3.298, 23.21], [1.456, 2.969, 17.772], [-0.244, 0.415, 19.99], [4.935, 9.606, 19.49], [8.451, 4.546, 21.628], [6.714, 7.4, 23.636], [1.457, 4.544, 21.625], [10.061, 7.552, 17.259], [10.202, 4.592, 23.582], [3.206, 4.595, 23.582], [3.185, 5.713, 20.01], [3.321, 4.683, 15.612], [7.268, 1.384, 11.065], [9.876, 8.471, 15.486], [6.514, 5.907, 16.238], [8.926, 10.265, 14.867], [7.458, 5.77, 12.324], [10.008, 3.088, 13.186], [3.288, 2.485, 13.624], [5.684, 3.082, 14.815], [3.221, 1.657, 18.344], [8.359, 5.122, 15.818], [4.767, 5.586, 18.033], [-0.081, 5.912, 15.897], [4.302, 1.004, 12.673], [1.545, 8.112, 17.772], [1.464, 4.5, 16.241], [1.712, 5.551, 17.95], [10.323, 6.951, 13.95], [8.354, 6.219, 14.176], [2.393, 1.292, 15.197]]}, "run_times": ["melt and quench of 2 cells with the learned potential PET-MAD, 64 runs (164 atoms): 3,296 to 5,388 s each on 4 vCPUs (AMD EPYC).", "r²SCAN relaxation, 126 runs (164 atoms): 92 to 1,962 s each on 16 vCPUs (AMD EPYC, Intel Xeon).", "HSE06 single point, 4 runs (164 atoms): 405 to 858 s each on 16 vCPUs (AMD EPYC, Intel Xeon)."]}